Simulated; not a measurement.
{"property": "XPS core-level shifts at a defect", "host": "hexagonal La₂O₃", "formula": "La2O3", "space_group": "P-3m1", "defect": "Si on a site of La next to an interstitial H", "symbol": "Si_La–H_i(0)", "charge": 0, "series": ["Core-level shifts of Si in hexagonal La₂O₃", "Core-level shifts of the host's atoms around a guest on a site of La next to an interstitial H in hexagonal La₂O₃"], "method": "Every value is calculated by DFT, and not measured, in the plane-wave PAW program VASP 6.6.1. The cell has 120 sites, on a lattice from r²SCAN in our DFT code, with one mean-value k-point, a cutoff of 410 eV and the PAW files H, La, O and Si_GW. The start is the lowest state of this charge in an earlier search of many sites, shapes and spins, in r²SCAN and HSE06. Its relaxation is in the meta-GGA r²SCAN, as a closed shell. That state's bonds, charges and core levels are used to choose at most three atoms, within 5.5 Å of the defect. On that structure, r²SCAN, the screened hybrid HSE06 and the GGA PBEsol give each one's binding energy as the difference of two total energies (ΔSCF), without and with a whole core hole. Its electron leaves the cell, the valence electrons relax, and the atoms and the other core electrons are held. The hole has no spin, and there is no spin–orbit coupling. Such an energy holds a constant of the PAW file, so only its shift is given, from a reference in the same supercell. Our own code aligns each cell with the perfect one by its far atoms' core levels, and takes out the potential of a charged defect's images, as Kumagai and Oba's point charges (Phys. Rev. B 89, 195205) in the crystal's calculated static permittivity. Bader charges are from critic2, with the smooth valence density summed in the whole density's basins, so they can differ from all-electron ones. The warm-ups start from neutral atoms' density, which in a charged cell draws a harmless warning from VASP's mixer (BRMIX).", "definitions": "A positive shift is to a higher binding energy. It's that between two peaks of one sample, with one Fermi level, in the limit of few defects. A defect that moves the Fermi level also moves all the peaks together, which isn't counted. A charged defect's own potential is counted, with no screening by free carriers or by a nearby defect of the other sign. The initial-state part is from the Kohn–Sham core level in the ground state, and the screening part is the rest, which is negative where the electrons screen the hole better than at the reference. The final state is the one that an SCF with a closed shell reached, and there are no satellites, widths or intensities. Few atoms lie beside a dilute defect, so a shift doesn't show that its peak could be seen. A small v is a vacancy.", "lab_check": "This method missed its lab check, whose mark was a mean miss of 25%. On 36 shifts of a host's atom with one or two known bonds changed, r²SCAN's mean miss was 0.63 eV, or 56% of the measured shifts' mean size (59% in HSE06 and 52% in PBEsol). Of the 34 that were measured at 0.3 eV or more, it gave 33 the right sign and 1 almost no shift, but it gave the smaller shift of Si–H in silicon the wrong sign. All are lines of O, C, Si, Ge or As, so no metal's line was checked, and none was measured at a lone defect in a bulk crystal. They are of the same bond at a surface, at an interface or in a film, where its strain, screening and charge differ. Our shift was too large in 13 of the 14 where our defect was charged (mostly O–H), and too small in 15 of the 22 where it was neutral. On 6 shifts between two forms of a guest, mostly in heavily doped or implanted samples, r²SCAN's mean miss was 2.55 eV (89%), with every sign right. Most of that miss is from two shifts in SiO₂ between forms of opposite charge, which it made about 2.5 times too large.", "known_error": "In our tests in r²SCAN, a cell about twice as large moved 35 shifts at 16 charged defects by a mean 0.02 eV (1.5% of their mean size) and at most 0.08, and 12 shifts at 6 neutral ones by a mean 0.04 eV (6%) and at most 0.15, at a deep defect in silicon. A cutoff of 600 eV with harder PAW files for the light elements moved 20 shifts by a mean 0.01 eV (0.7%). Like atoms' core levels in the perfect cells differ by up to 0.04 eV, and mostly by under 0.01, so a shift of under 0.1 eV means little. Searching 61 defects again, with three times the random moves, found a lower state at 7 of their 183 stable charges (4%).", "notes": ["H has no core level.", "In our tests on a few gas molecules, the frozen core of this PAW file for Si made Si 2p shifts about 10% larger than all-electron ΔSCF's in PySCF with bonds to F or Cl, and about 20% with bonds to O."], "lines": [{"line": "Si 2p", "atom": "Si2", "which": "the defect's own Si", "neighbours_in_r²SCAN": "4 O at 1.65 to 1.68 Å", "Bader_charge_in_r²SCAN_e": 3.15, "against": "the line of Si_La(+1) in the same crystal", "shift_eV": {"r²SCAN": -0.05, "HSE06": -0.05, "PBEsol": -0.05}, "agreement_between_methods": "The three methods agree that it's within 0.1 eV of zero. They span 0.00 eV.", "parts_in_r²SCAN_eV": {"initial_state": -0.04, "screening": -0.01}, "alignment_and_images_included_in_r²SCAN_eV": -0.06, "reference_sites_in_r²SCAN": [{"neighbours": "4 O at 1.65 to 1.68 Å", "Bader_charge_e": 3.15}]}, {"line": "O 1s", "atom": "O3", "which": "the O whose bonds the defect changes most, or one of several such, which is on or near a site of its own, 1.6 Å from the nearest part of the defect", "neighbours_in_r²SCAN": "1 Si at 1.65 Å and 3 La at 2.67 to 2.75 Å", "Bader_charge_in_r²SCAN_e": -1.56, "against": "the line of O on the same kind of site in the perfect crystal", "shift_eV": {"r²SCAN": 1.19, "HSE06": 1.21, "PBEsol": 1.05}, "shift_from_the_mean_line_of_all_its_sites_eV": {"r²SCAN": 1.32, "HSE06": 1.34, "PBEsol": 1.17}, "agreement_between_methods": "The three methods agree on the sign. They span 0.16 eV, or 14% of their mean size.", "parts_in_r²SCAN_eV": {"initial_state": 0.58, "screening": 0.61}, "alignment_and_images_included_in_r²SCAN_eV": -0.1, "reference_sites_in_r²SCAN": [{"share": 0.33, "neighbours": "6 La at 2.73 Å", "Bader_charge_e": -1.44, "shift_from_the_mean_eV": -0.26}, {"is_this_atom's": true, "share": 0.67, "neighbours": "4 La at 2.37 to 2.45 Å", "Bader_charge_e": -1.36, "shift_from_the_mean_eV": 0.13}]}, {"line": "O 1s", "atom": "O18", "which": "of the O at and around the defect, the one with the largest negative initial-state shift, which is on or near a site of its own, 3.7 Å from the nearest part of the defect", "neighbours_in_r²SCAN": "5 La at 2.40 to 2.83 Å", "Bader_charge_in_r²SCAN_e": -1.4, "against": "the line of O on the same kind of site in the perfect crystal", "shift_eV": {"r²SCAN": -0.28, "HSE06": -0.3, "PBEsol": -0.26}, "shift_from_the_mean_line_of_all_its_sites_eV": {"r²SCAN": -0.54, "HSE06": -0.56, "PBEsol": -0.52}, "agreement_between_methods": "The three methods agree on the sign. They span 0.04 eV, or 14% of their mean size.", "parts_in_r²SCAN_eV": {"initial_state": -0.35, "screening": 0.07}, "alignment_and_images_included_in_r²SCAN_eV": -0.1, "reference_sites_in_r²SCAN": [{"is_this_atom's": true, "share": 0.33, "neighbours": "6 La at 2.73 Å", "Bader_charge_e": -1.44, "shift_from_the_mean_eV": -0.26}, {"share": 0.67, "neighbours": "4 La at 2.37 to 2.45 Å", "Bader_charge_e": -1.36, "shift_from_the_mean_eV": 0.13}]}], "structure_in_r²SCAN": {"shape": "One H lies between the sites, with 4 La at 2.46 to 2.88 Å and 7 O at 2.51 to 2.88 Å. One Si lies 0.93 Å from a 7-fold site of La, with 4 O at 1.65 to 1.68 Å. Those two atoms are 4.20 Å apart.", "largest_force_eV_per_Å": 0.04, "triplet_above_the_closed_shell_at_this_structure_and_k_point_eV": 4.1, "nearest_and_most_shifted_atoms": {"columns": "atom, x, y and z (Å from the defect's middle), Bader charge (e), and initial-state shift (eV; La 3d, O 1s and Si 2p) from its own site in the perfect crystal, or for one of the defect's own atoms from its reference", "rows": ["H1 0.000 -2.089 -0.212 -0.61 –", "Si2 0.000 2.089 0.212 +3.15 -0.04", "O3 -1.399 2.897 0.529 -1.56 +0.58", "O4 1.400 2.897 0.528 -1.56 +0.58", "O5 0.000 0.482 0.570 -1.55 +0.64", "O6 0.000 2.032 -1.467 -1.53 +0.72", "La7 -1.913 -1.259 1.092 +2.09 +0.28", "La8 1.914 -1.259 1.092 +2.09 +0.28", "La9 0.000 -0.354 -2.011 +2.07 +0.23", "O10 2.058 -1.247 -1.373 -1.36 +0.02", "O11 -2.058 -1.247 -1.373 -1.36 +0.02", "O12 -2.043 -3.589 0.531 -1.36 +0.00", "O13 2.043 -3.590 0.531 -1.36 +0.00", "O14 0.000 -2.288 2.611 -1.43 +0.11", "La15 0.000 -4.652 1.098 +2.08 +0.19", "O16 0.000 -4.752 -1.315 -1.36 +0.05", "O17 0.000 4.726 2.735 -1.40 -0.32", "O18 2.271 0.757 2.744 -1.40 -0.35", "O19 -2.271 0.757 2.744 -1.40 -0.35"]}, "references": {"Si_La(+1)": "One Si lies 0.91 Å from a 7-fold site of La, with 4 O at 1.65 to 1.68 Å."}, "primitive_cell_Å": ["3.9352 0.0000 0.0000", "-1.9676 3.4080 0.0000", "0.0000 0.0000 6.1270"], "supercell_matrix": [[2, 4, 0], [2, -2, 0], [-1, -2, -2]], "nearest_image_Å": 13.6}, "run_times": ["r²SCAN relaxation in VASP, with core levels and a triplet's single point, 2 runs (120 to 121 atoms): 2,208 to 2,745 s each on 16 vCPUs (AMD EPYC, Intel Xeon).", "r²SCAN relaxation of the perfect cell in VASP, with core levels (120 atoms): 1,021 s on 16 vCPUs (AMD EPYC).", "r²SCAN single point in VASP, and its Bader charges in critic2, 3 runs (120 to 121 atoms): 353 to 639 s each on 16 vCPUs (AMD EPYC).", "r²SCAN single points without a core hole and with each, in VASP, from a semilocal warm-up, 3 runs (120 to 121 atoms): 1,873 to 2,364 s each on 16 vCPUs (AMD EPYC).", "HSE06 single point without a core hole, in VASP, from a semilocal warm-up, 3 runs (120 to 121 atoms): 1,589 to 1,669 s each on 16 vCPUs (AMD EPYC, Intel Xeon).", "HSE06 single point with a core hole, in VASP, from a semilocal warm-up, 6 runs (120 to 121 atoms): 1,027 to 2,276 s each on 16 vCPUs (AMD EPYC, Intel Xeon).", "PBEsol single points without a core hole and with each, in VASP, from a semilocal warm-up, 3 runs (120 to 121 atoms): 431 to 1,007 s each on 16 vCPUs (AMD EPYC).", "PBEsol single point without a core hole, in VASP, from a semilocal warm-up (120 atoms): 292 s on 16 vCPUs (AMD EPYC)."]}